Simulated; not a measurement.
{"material": "amorphous SiO₂/largely crystalline HfO₂ with an oxide layer of 50% Ca and 50% Pr", "family": "dipole layers between amorphous silica and largely crystalline hafnia", "design": {"dopant": "Pr", "codopant": "Ca", "share": 50}, "added_cations_1e14_per_cm2": {"Ca": 3.63, "Pr": 3.63}, "method": "Learned potentials made this structure. NEP89 quenched the two films, and PET-MAD relaxed them, and then, with every mass set to 25 u, melted the middle of the stack at 5000 K, held it at 3200 K for 4.5 ps, cooled it to 1400 K in 9 ps and then to 100 K, and relaxed it. r²SCAN in our DFT code at 500 eV (PAW, Γ point, dipole correction) then relaxed it for up to 12 steps, towards 0.12 eV/Å. Atoms tagged 0 stayed where the potentials put them, and those tagged 2 moved as one body. The undoped stacks' and crystalline oxides' values were calculated beforehand in our DFT code, with the same PAW files. A threshold shift is the vacuum step of a blank, which is the same stack with a layer of HfO₂, less this stack's. The learned potential is poor for open 4f shells, so it melted La in place of Pr, and only the DFT relaxation tells the two apart. There Pr is trivalent, with its 4f electrons held in the core, so their levels are left out of the gap.", "check_against_measurements": "This method missed its check: for six elements, differences between mean shifts were 0.32 V off, where 0.25 was allowed and predicting no change gives 0.44. That supports a large change's direction, and not its size. The other quantities are unchecked. No measured shift was compared for Ca. No measured shift was compared for Pr.", "limits": "There is no silicon channel, gate metal or fixed charge, and the layer was put at the interface by hand. The potentials have no explicit long-range electrostatics. PET-MAD's energies favour large dipoles more than r²SCAN's do, so it probably exaggerates differences between layers. The slab's free faces can set its gap. The melt's height is fixed by an assumed volume for each oxide, which the added thickness mostly repeats.", "note": "This is one small glass. Its step scatters from glass to glass by 0.6 to 1.2 V, depending on the layer, so only the mean of many is a prediction. A state's shares are as our DFT code divides it among the atoms, and another division would give other shares.", "caution": "Some of these results are doubtful; see the notes after them.", "zero_of_the_shifts": "The blank only adds HfO₂ to HfO₂, which should shift nothing, yet its vacuum step lies 0.26 ± 0.05 V from that of the stack with no layer, for an unknown cause. So the zero of these shifts is unsure by about that much, and those from the blank were mostly more negative than the measured ones.", "threshold_shift_of_all_cells_V": {"mean": -0.807, "standard_error": 0.086, "cells": 125, "mean_from_the_stack_with_no_layer": -0.549}, "r2SCAN": {"vacuum_step_hafnia_less_silica_eV": -1.964, "slab_gap_eV": 3.939, "highest_filled_state_shares": {"O": 0.94, "Si": 0.02, "Hf": 0.02, "Ca": 0.01, "Pr": 0.01}, "lowest_empty_state_shares": {"O": 0.41, "Si": 0.0, "Hf": 0.58, "Ca": 0.0, "Pr": 0.0}, "threshold_shift_V": 0.862, "largest_force_left_eV_per_angstrom": 0.107, "dopants": {"Ca": {"effective_coordination_number": 4.7, "oxygen_bond_angstrom": 2.385, "share_of_its_oxygens_on_Si": 0.6, "share_of_its_oxygens_on_Hf": 0.47}, "Pr": {"effective_coordination_number": 5.18, "oxygen_bond_angstrom": 2.372, "share_of_its_oxygens_on_Si": 0.5, "share_of_its_oxygens_on_Hf": 0.5}}, "Si_O_Si_bridges": 41, "oxygens_on_one_Si": 14, "O_O_bonds": 0}, "structure_from_the_learned_potentials": {"cell_angstrom": [10.5, 10.5, 29.0], "elements": "O Si O Si O O Si Si O Si O Si O O O O Si O O O O Si Si O O O Si O O O O O Si O O O O Si O O O O Si O O Si Si Si O O O Si O O Si O O O O O O Si Si O O O O O Si Si Si Si O O O O O Hf O Hf O Hf O O O O Hf O O O Hf O O O Hf Hf O O O O O Hf O O O Hf O O O O O Hf Hf Hf Hf Hf Hf O O Hf O O O O Hf Hf O Hf O O Hf O Hf O O O O Hf Hf Hf O O O O O Ca Pr Ca Pr O O Ca Pr O O O O O Pr Ca O O", "tags": "110001111000001110101000011001101010100010010100000011001001111111111100121211121111221212211211111221221222122112122122212212122222111122121211111111111111111111", "positions_angstrom": [[5.58, 7.181, 10.996], [10.309, 2.74, 15.707], [5.775, 4.204, 5.446], [0.482, 7.724, 6.089], [7.397, 4.171, 7.455], [2.844, 3.342, 9.751], [5.312, 10.475, 10.49], [2.872, 5.922, 13.016], [7.032, 5.166, 10.154], [7.151, 4.893, 6.009], [1.87, 5.605, 8.324], [2.647, 4.184, 8.335], [4.549, 8.046, 6.347], [10.038, 4.964, 7.32], [6.931, 2.633, 9.525], [6.055, 3.431, 11.955], [6.422, 6.587, 9.739], [0.224, 9.252, 5.544], [7.679, 7.654, 9.585], [6.677, 8.81, 7.46], [8.626, 3.341, 11.251], [1.114, 0.074, 5.997], [10.056, 5.0, 5.689], [2.691, 8.866, 8.25], [0.391, 0.531, 7.365], [2.078, 6.279, 11.592], [3.102, 1.84, 10.405], [0.072, 7.45, 7.664], [1.223, 1.496, 5.216], [0.041, 6.197, 9.93], [9.314, 0.768, 12.007], [8.544, 4.627, 5.185], [2.596, 9.493, 9.729], [0.797, 4.043, 5.209], [5.058, 0.724, 14.33], [3.434, 2.932, 5.5], [6.661, 10.134, 9.641], [5.918, 7.465, 6.978], [4.088, 4.281, 7.599], [10.306, 6.548, 5.207], [4.096, 9.381, 10.365], [8.363, 1.619, 7.55], [0.286, 5.98, 8.345], [1.095, 2.968, 16.696], [2.669, 10.062, 6.05], [7.072, 3.659, 10.77], [9.507, 0.617, 8.173], [7.537, 9.067, 8.805], [5.611, 6.534, 8.27], [2.092, 7.518, 6.037], [8.942, 9.605, 8.277], [4.738, 3.371, 6.403], [9.763, 1.375, 9.549], [0.495, 2.704, 11.398], [7.131, 2.637, 7.94], [1.788, 3.089, 7.462], [10.204, 7.258, 12.18], [5.706, 2.26, 7.173], [6.842, 6.506, 6.041], [4.516, 5.997, 12.992], [4.637, 1.368, 10.01], [9.588, 1.981, 11.021], [5.639, 7.156, 12.641], [7.1, 7.023, 13.249], [3.022, 1.767, 12.013], [1.448, 8.609, 10.503], [5.9, 10.482, 11.986], [2.175, 0.574, 9.818], [5.756, 10.01, 13.548], [0.813, 7.206, 11.055], [1.808, 2.898, 5.825], [3.081, 8.616, 6.685], [1.686, 9.137, 16.206], [1.944, 9.011, 23.811], [8.872, 0.217, 20.178], [5.444, 9.009, 23.807], [4.169, 8.239, 18.688], [0.242, 6.452, 19.732], [5.49, 9.076, 16.374], [3.695, 2.612, 23.373], [7.378, 5.661, 17.889], [3.846, 1.873, 19.673], [0.047, 9.71, 13.891], [5.705, 3.175, 15.579], [3.697, 4.081, 21.983], [7.196, 4.08, 21.992], [5.58, 4.313, 17.117], [1.953, 6.568, 23.756], [9.335, 7.803, 19.342], [0.194, 4.084, 21.995], [7.193, 2.607, 23.378], [3.941, 3.454, 18.058], [5.532, 0.268, 20.13], [8.943, 6.567, 23.763], [3.533, 6.587, 19.6], [0.19, 1.399, 19.725], [1.769, 7.721, 19.726], [7.204, 0.425, 18.003], [1.997, 5.211, 20.122], [1.948, 3.76, 23.803], [7.198, 1.355, 21.792], [5.463, 9.715, 18.219], [3.702, 6.61, 21.797], [0.186, 1.358, 21.797], [9.145, 2.686, 19.4], [5.447, 5.199, 22.28], [0.192, 9.33, 21.998], [7.197, 6.608, 21.801], [5.508, 2.815, 20.109], [3.692, 9.329, 21.991], [8.942, 3.759, 23.811], [8.783, 4.219, 18.087], [1.998, 4.129, 18.054], [3.695, 7.861, 23.384], [10.407, 9.856, 15.756], [0.194, 7.863, 23.391], [8.944, 5.2, 22.287], [1.911, 0.292, 20.237], [5.445, 1.316, 23.743], [7.194, 7.86, 23.387], [3.693, 1.355, 21.792], [0.16, 5.19, 18.15], [7.196, 9.327, 21.993], [5.445, 6.565, 23.757], [8.7, 9.493, 18.492], [0.192, 2.612, 23.381], [7.044, 3.098, 18.014], [5.445, 10.443, 22.274], [0.196, 6.61, 21.806], [8.942, 9.011, 23.815], [1.942, 10.447, 22.28], [5.441, 3.758, 23.804], [7.27, 6.635, 19.651], [8.906, 8.824, 16.571], [0.225, 2.92, 14.165], [8.872, 5.364, 20.132], [1.942, 1.32, 23.748], [8.942, 10.447, 22.281], [7.115, 1.757, 19.66], [1.947, 5.2, 22.281], [3.934, 0.591, 18.135], [8.94, 1.317, 23.754], [1.812, 2.643, 19.422], [5.438, 5.829, 19.995], [4.986, 8.512, 13.427], [7.09, 7.69, 15.477], [0.143, 4.566, 12.578], [0.972, 1.032, 12.891], [4.51, 2.961, 13.474], [2.995, 5.918, 17.751], [9.649, 1.246, 15.846], [6.972, 1.212, 15.713], [2.145, 9.52, 18.372], [5.376, 6.02, 16.097], [7.234, 9.784, 14.191], [10.483, 0.055, 18.171], [2.5, 4.366, 13.227], [2.306, 6.822, 14.197], [3.664, 7.524, 15.84], [8.825, 9.094, 12.592], [6.928, 8.459, 18.963], [9.144, 3.779, 16.183]]}, "structure_after_r2SCAN": {"cell_angstrom": [10.5, 10.5, 29.0], "elements": "O Si O Si O O Si Si O Si O Si O O O O Si O O O O Si Si O O O Si O O O O O Si O O O O Si O O O O Si O O Si Si Si O O O Si O O Si O O O O O O Si Si O O O O O Si Si Si Si O O O O O Hf O Hf O Hf O O O O Hf O O O Hf O O O Hf Hf O O O O O Hf O O O Hf O O O O O Hf Hf Hf Hf Hf Hf O O Hf O O O O Hf Hf O Hf O O Hf O Hf O O O O Hf Hf Hf O O O O O Ca Pr Ca Pr O O Ca Pr O O O O O Pr Ca O O", "tags": "110001111000001110101000011001101010100010010100000011001001111111111100121211121111221212211211111221221222122112122122212212122222111122121211111111111111111111", "positions_angstrom": [[5.54, 7.203, 11.007], [10.045, 2.898, 15.727], [5.775, 4.204, 5.446], [0.482, 7.724, 6.089], [7.397, 4.171, 7.455], [2.837, 3.354, 9.757], [5.322, 10.489, 10.497], [2.772, 5.974, 13.064], [6.993, 5.181, 10.176], [7.151, 4.893, 6.009], [1.87, 5.605, 8.324], [2.647, 4.184, 8.335], [4.549, 8.046, 6.347], [10.038, 4.964, 7.32], [6.914, 2.643, 9.524], [6.063, 3.44, 11.979], [6.391, 6.603, 9.754], [0.224, 9.252, 5.544], [7.653, 7.663, 9.602], [6.677, 8.81, 7.46], [8.621, 3.371, 11.216], [1.114, 0.074, 5.997], [10.056, 5.0, 5.689], [2.691, 8.866, 8.25], [0.391, 0.531, 7.365], [1.966, 6.317, 11.643], [3.074, 1.854, 10.437], [0.072, 7.45, 7.664], [1.223, 1.496, 5.216], [0.024, 6.201, 9.933], [9.268, 0.798, 12.014], [8.544, 4.627, 5.185], [2.599, 9.517, 9.718], [0.797, 4.043, 5.209], [4.928, 0.818, 14.233], [3.434, 2.932, 5.5], [6.648, 10.158, 9.607], [5.918, 7.465, 6.978], [4.088, 4.281, 7.599], [10.306, 6.548, 5.207], [4.094, 9.407, 10.365], [8.363, 1.619, 7.55], [0.286, 5.98, 8.345], [0.892, 3.216, 16.606], [2.669, 10.062, 6.05], [7.05, 3.669, 10.77], [9.507, 0.617, 8.173], [7.537, 9.067, 8.805], [5.611, 6.534, 8.27], [2.092, 7.518, 6.037], [8.942, 9.605, 8.277], [4.738, 3.371, 6.403], [9.769, 1.367, 9.553], [0.477, 2.704, 11.412], [7.131, 2.637, 7.94], [1.788, 3.089, 7.462], [10.105, 7.37, 12.124], [5.706, 2.26, 7.173], [6.842, 6.506, 6.041], [4.411, 6.032, 12.975], [4.636, 1.404, 10.11], [9.575, 1.993, 11.013], [5.528, 7.209, 12.656], [6.962, 7.078, 13.332], [2.936, 1.796, 12.046], [1.443, 8.638, 10.484], [5.971, 10.42, 11.975], [2.194, 0.599, 9.782], [5.651, 10.061, 13.541], [0.752, 7.273, 11.04], [1.808, 2.898, 5.825], [3.081, 8.616, 6.685], [1.372, 9.119, 16.394], [1.564, 9.096, 23.947], [8.493, 0.262, 20.306], [5.064, 9.094, 23.943], [3.788, 8.301, 18.761], [-0.136, 6.506, 19.869], [5.13, 9.154, 16.458], [3.315, 2.696, 23.509], [7.021, 5.708, 18.042], [3.453, 1.944, 19.785], [-0.16, 9.782, 14.026], [5.352, 3.218, 15.669], [3.317, 4.166, 22.118], [6.816, 4.165, 22.127], [5.225, 4.35, 17.206], [1.573, 6.653, 23.892], [8.942, 7.848, 19.474], [-0.186, 4.169, 22.13], [6.814, 2.692, 23.514], [3.584, 3.527, 18.207], [5.157, 0.32, 20.247], [8.564, 6.652, 23.898], [3.164, 6.654, 19.719], [-0.195, 1.454, 19.857], [1.392, 7.782, 19.856], [6.845, 0.477, 18.105], [1.634, 5.285, 20.253], [1.568, 3.845, 23.939], [6.818, 1.44, 21.928], [5.099, 9.778, 18.307], [3.322, 6.694, 21.933], [-0.194, 1.443, 21.932], [8.76, 2.74, 19.546], [5.067, 5.283, 22.415], [-0.188, 9.414, 22.133], [6.817, 6.692, 21.936], [5.126, 2.854, 20.237], [3.313, 9.414, 22.126], [8.562, 3.843, 23.947], [8.416, 4.264, 18.231], [1.643, 4.219, 18.13], [3.316, 7.945, 23.52], [10.135, 9.908, 15.882], [-0.186, 7.948, 23.527], [8.564, 5.284, 22.423], [1.55, 0.415, 20.384], [5.065, 1.4, 23.879], [6.814, 7.944, 23.523], [3.313, 1.439, 21.927], [-0.21, 5.239, 18.292], [6.816, 9.412, 22.129], [5.066, 6.65, 23.893], [8.335, 9.541, 18.601], [-0.187, 2.696, 23.517], [6.669, 3.146, 18.131], [5.065, 10.528, 22.41], [-0.184, 6.695, 21.941], [8.562, 9.095, 23.951], [1.563, 10.531, 22.416], [5.062, 3.842, 23.94], [6.909, 6.704, 19.771], [8.58, 8.908, 16.688], [-0.161, 3.147, 14.167], [8.506, 5.421, 20.278], [1.562, 1.404, 23.884], [8.562, 10.532, 22.417], [6.73, 1.804, 19.784], [1.567, 5.285, 22.417], [3.556, 0.647, 18.258], [8.56, 1.401, 23.89], [1.383, 2.706, 19.446], [5.063, 5.924, 20.147], [4.865, 8.577, 13.408], [6.774, 7.766, 15.551], [0.061, 4.65, 12.464], [0.824, 1.139, 13.044], [4.408, 3.052, 13.426], [2.649, 6.0, 17.859], [9.56, 1.345, 15.899], [6.672, 1.284, 15.8], [1.792, 9.593, 18.556], [5.082, 6.068, 16.215], [7.07, 9.851, 14.313], [10.133, 0.111, 18.307], [2.393, 4.416, 13.27], [2.214, 6.891, 14.227], [3.334, 7.561, 16.049], [8.689, 9.16, 12.654], [6.551, 8.519, 19.065], [8.819, 3.782, 16.351]]}, "notes_on_the_results": {"known_limit": "Where our DFT code holds a lanthanide's 4f shell in the core, it uses pslibrary's PAW files with an added f projector. That projector was set by agreement with VASP, so a repeat in VASP isn't wholly independent. "}, "run_times": ["melt and quench of 2 cells with the learned potential PET-MAD, 64 runs (162 atoms): 2,072 to 5,404 s each on 4 vCPUs (AMD EPYC, Intel Xeon).", "r²SCAN relaxation in our DFT code, 126 runs (162 atoms): 146 to 1,388 s each on 16 vCPUs (AMD EPYC, Intel Xeon).", "HSE06 single point in our DFT code, 4 runs (162 atoms): 453 to 1,267 s each on 16 vCPUs (AMD EPYC, Intel Xeon)."]}